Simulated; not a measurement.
{"formula": "GeO2", "space_group": "P4_2/mnm", "property": "point defect", "of": {"defect": "N on O's site"}, "method": {"name": "HSE06 supercell at one k-point, with the atoms relaxed from where r²SCAN left them after a search in PBEsol, and corrected for its size, with r²SCAN's changes of energy in a larger supercell of 234 atoms", "program": "VASP 6.6.1, with our DFT code for the band gap and the permittivities, and pydefect 0.10.1 for the correction", "known_error": "Only two deep acceptors' levels were checked, which were 0.06 and 0.13 eV deeper than measured; those tests had no larger supercell and no relaxation in the hybrid."}, "notes": ["Charges from +1 to −1 were calculated, in a supercell of 96 atoms whose images lie 10.5 Å apart. There, at one mean-value k-point, away from Γ, VASP relaxed eleven defect structures with PBEsol, and then, with r²SCAN, the best at each charge that the defect held. A relaxation stops, often at its first step in the second functional, once it is predicted to gain under 4 meV more in the first or 8 meV in the second, and that gain is counted. One that runs out of steps may have up to 50 meV left. The size correction (after Kumagai and Oba) uses a static permittivity of 10.4 to 14.1 by axis.", "Only the nearest neighbours are listed, so longer bonds may be left out.", "The remaining notes are on the crystal's structure and ground state.", "The gap in r²SCAN is typically 20 to 30% too narrow, by our tests."], "caution": "Some of these results are doubtful; see the notes after them.", "values": {"host_band_gap_eV": 3.76, "stable_charges": [0, -1], "transition_levels": [{"charges": "0/-1", "above_valence_band_eV": 2.26, "below_conduction_band_eV": 1.49}], "capture_of_a_carrier": {"charge_before": -1, "captures": "hole", "zero_phonon_line_eV": 2.26, "relaxation_energy_eV": 1.14, "mean_phonon_energy_meV": 69, "huang_rhys_factor": 16.4, "classical_barrier_to_nonradiative_capture_eV": 0.28, "emission_peak_if_radiative_eV": 1.12, "emission_width_at_300_K_eV": 0.71}}, "structure": {"cell": {"a": 4.411, "c": 2.87}, "sites": [["Ge", "2a", 0, 0, 0], ["O", "4f", 0.306, 0.306, 0]], "relaxed_in": "r²SCAN", "starting_structure": "a measured one from the Crystallography Open Database"}, "ground_state": {"method": "r²SCAN", "program": "our DFT code", "energy_above_hull_meV_per_atom": 0, "magnetic_order": "none"}, "notes_on_the_results": {"notes": ["VASP then relaxed the perfect cell and three of the defect's structures in HSE06, on the same lattice. The perfect cell's atoms hardly moved. The valence-band top is the perfect cell's highest level, moved by r²SCAN's step from its k-point to the true top. The gap of 3.76 eV is HSE06's by our DFT code on r²SCAN's structure, plus the 0.02 eV by which relaxing widened it at the cell's k-point.", "With r²SCAN, VASP also relaxed the states that are stable or nearly so in a larger supercell, of 234 atoms whose images lie 13.5 Å apart, and corrected them likewise. That changed their energies by 0.00 eV at 0 and −0.02 eV at −1. HSE06 wasn't run in that cell, and its energies at those charges are given the same changes.", "As the Fermi level rises through the gap, the defect's charge goes from 0 to −1. (0/−1) lies 2.26 eV above the valence-band top and 1.49 eV below the conduction-band bottom. No positive state was found to be stable in the gap (though the crossing (+1/0) lies only 0.17 eV inside the valence band).", "Counting from the valence-band top, the study from r²SCAN's energies, in HSE06's gap of 3.74 eV on r²SCAN's structure, has (0/−1) at 2.38 eV.", "At a charge of −1, it has 3 Ge at 1.82 Å, where O had 3 Ge at 1.88 to 1.91 Å. At a charge of 0, with one unpaired electron and 79% of the atoms' spin on one N, it has 3 Ge at 1.91 Å, where O had 3 Ge at 1.88 to 1.91 Å.", "At a charge of +1 it can rearrange, but the best such structure that was found misses being stable by 0.17 eV where it comes nearest: it has 1 O at 1.56 Å and 3 Ge at 1.90 to 2.02 Å, where O had 3 Ge at 1.88 to 1.91 Å, and lies 0.3 Å off the site, and one O atom has moved 0.8 Å towards the defect's site.", "The defect's own relaxation in HSE06 gained 0.01 eV at +1, 0.00 eV at 0 and 0.00 eV at −1.", "At a charge of −1 the defect can capture a hole from the valence-band top, which frees 2.26 eV. The atoms then move, by 1.6 amu^½ Å in mass-weighted distance, and give 1.14 eV to phonons, so the emission peaks at 1.12 eV. Of that relaxation, 0.37 eV is the correction for the cell's size, mostly for the ions' polarisation beyond it. The motion and its forces are only those within the cell. By the forces that set off that motion, the phonons' mean energy is 69 meV, and so the Huang–Rhys factor is 16. That makes the band 0.66 eV wide at half its height in the cold, and 0.71 eV at 300 K. The two states' parabolas cross 0.28 eV up, which is the classical barrier to capture without light. Any error in HSE06's gap passes into these energies. Stiff modes rule the phonons' mean energy, so the Huang–Rhys factor is a lower bound. In our one test, HSE06 put the emission of C in GaN 0.6 eV too low.", "HSE06 often makes so wide a gap too narrow, by a few tenths of an eV or, in the widest, by over 2 eV, so levels may lie further from one edge or both than is given, and one just inside the true gap may be missed."]}, "run_times": {"this_property": ["Our DFT code, r²SCAN single point (6 atoms, 160 k-points): 4 s on 4 vCPUs (AMD EPYC).", "Our DFT code, HSE06 single point (6 atoms, 200 k-points): 10 s on 16 vCPUs (AMD EPYC).", "Our DFT code, r²SCAN single point with band energies (6 atoms, 490 k-points, bands at 4 k-points): 6 s on 4 vCPUs (AMD EPYC).", "Our DFT code, r²SCAN DFPT Γ-point phonons, permittivity and Born charges with their ground state (6 atoms, 250 k-points, 250-point k-mesh for the density and further k-points of its own for the field's response): 24 s on 4 vCPUs (AMD EPYC).", "pydefect, finite-size charge corrections, 13 runs: 2 to 3 s each on 4 vCPUs (AMD EPYC), summing to 33 s.", "Its runs, timed or not, include those on the perfect crystal, and the semilocal search for the defect's structures."]}}